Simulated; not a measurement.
{"formula": "C6H10N6O4", "space_group": "P-1", "property": "effective masses", "method": {"name": "r²SCAN+rVV10 without spin–orbit coupling or phonons, as the bare bands' conductivity masses, averaged over each edge's carriers at 300 K", "program": "The DFT code and BoltzTraP2 26.3.1"}, "notes": ["A carrier's mass is the harmonic mean over directions.", "The distance to the next band is the least at one k-point, among the states within 0.1 eV of the edge.", "Values are capped at 50 mₑ. A heavier mass is only rough, and the interpolation's noise can make it far too light.", "Coordinates of k are in the reciprocal axes of the conventional cell.", "The remaining notes are on the crystal's structure and ground state.", "In a crystal of molecules, the gap in r²SCAN+rVV10 was typically 35 to 45% narrower than by G₀W₀ in our tests."], "structure": {"cell": {"a": 5.112, "b": 7.239, "c": 12.979, "alpha": 104.48, "beta": 95.85, "gamma": 105.57}, "sites": [["C", "2i", 0.0091, 0.1644, 0.1845], ["C", "2i", 0.0821, 0.7874, 0.9799], ["C", "2i", 0.2257, 0.672, 0.4443], ["C", "2i", 0.3012, 0.7356, 0.3465], ["C", "2i", 0.3455, 0.3797, 0.1221], ["C", "2i", 0.4571, 0.7147, 0.5386], ["H", "2i", 0.0836, 0.1132, 0.332], ["H", "2i", 0.0754, 0.7453, 0.4746], ["H", "2i", 0.1088, 0.5129, 0.4181], ["H", "2i", 0.2073, 0.7705, 0.1312], ["H", "2i", 0.2431, 0.0146, 0.7447], ["H", "2i", 0.2665, 0.4599, 0.7907], ["H", "2i", 0.3322, 0.436, 0.9201], ["H", "2i", 0.3414, 0.1473, 0.569], ["H", "2i", 0.4043, 0.3203, 0.2731], ["H", "2i", 0.4543, 0.9263, 0.0783], ["O", "2i", 0.1304, 0.6935, 0.2643], ["O", "2i", 0.3054, 0.1694, 0.4616], ["O", "2i", 0.3996, 0.6359, 0.6118], ["O", "2i", 0.4397, 0.1629, 0.647], ["N", "2i", 0.0542, 0.9182, 0.7378], ["N", "2i", 0.1729, 0.8762, 0.9045], ["N", "2i", 0.1729, 0.3392, 0.0299], ["N", "2i", 0.2612, 0.8301, 0.0704], ["N", "2i", 0.2697, 0.2917, 0.2001], ["N", "2i", 0.4045, 0.4919, 0.8595]], "relaxed_in": "r²SCAN+rVV10", "starting_structure": "a measured one from the Crystallography Open Database"}, "values": {"electron_mass_mₑ": 6.1, "electron_masses_by_direction_mₑ": {"at 15° from [11−1]": 4.3, "at 23° from [111]": 5.2, "at 12° from [1−10]": 16}, "electron_density_of_states_mass_mₑ": 7.5, "effective_density_of_conduction_states_at_300_K_per_cm3": 5.2e+20, "conduction_bottom_at": "near k = (0.35, −0.33, 0.21)", "distance_to_the_next_conduction_band_eV": 0.0, "hole_mass_mₑ": 4.8, "hole_masses_by_direction_mₑ": {"at 4° from [110]": 2.5, "at 16° from [1−10]": 4.4, "normal to the ab plane": "over 50"}, "hole_density_of_states_mass_mₑ": 4.9, "effective_density_of_valence_states_at_300_K_per_cm3": 2.7e+20, "valence_top_at": "zone-boundary point k = (0, 0.5, −0.5)", "distance_to_the_next_valence_band_eV": 0.17}, "ground_state": {"method": "r²SCAN+rVV10", "program": "dft", "energy_above_hull_meV_per_atom": 60, "magnetic_order": "none"}, "notes_on_the_results": {"notes": ["Holes, whose edge lies at the zone-boundary point k = (0, 0.5, −0.5): 2.52 mₑ at 4° from [110], 4.41 at 16° from [1−10] and 2100 normal to the ab plane, with a harmonic mean of 4.81. Their density-of-states mass, with all bands and valleys, is 4.89 mₑ. At the edge's own wavevector, the next band lies 0.26 eV lower. Among the states within 0.1 eV of the edge, that vertical distance falls to about 0.17 eV.", "The remaining notes are on the crystal's structure and ground state.", "Its volume ends 7% smaller than in the measured structure from which it began. The calculation leaves out thermal and zero-point expansion."], "on_the_method": {"known_error": "We have no test on crystals of molecules or on bands as narrow as its electrons' and holes', whose masses depend strongly on the functional, and whose real carriers often hop as small polarons."}}, "run_times": {"this_property": ["r²SCAN+rVV10 single point with band energies, 6 runs (52 atoms, 24 k-points): from 7 s (bands at 1 k-point) to 49 s (bands at 320 k-points) on 16 vCPUs, summing to 2.5 min.", "BoltzTraP2, band interpolation and Boltzmann transport (52 atoms, 10 bands, 468 irreducible k-points): 7 s on 4 vCPUs (Intel Xeon).", "Together these used 41 vCPU-minutes."]}}